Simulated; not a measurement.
{"series": "Capture at the (+1/0) level of defects on a site of Zn in crystalline InGaZnO₄, with Ga and Zn ordered in rows", "what_changes": "the atom that is put in", "about": "These values are gathered from the members' own records, and the series may have further members that aren't given here. A pair of members is compared in the methods that have both. The methods disagree on it if two put it in opposite orders, each by more than any stated margin, and it's otherwise too close to tell if one is within that margin. Signs are counted likewise. A percentage is null where the mean size is within the margin. Agreement between methods doesn't show that they're right.", "quantities": [{"quantity": "the level above the valence band, in eV", "methods_and_checks": ["DFT, in supercells of 120 to 224 sites, with the screened hybrid HSE06, r²SCAN with 1/ε∞ of exact exchange (DD-r²SCAN), the middle-range hybrid HISS and plain r²SCAN. Each has its own band edges and its own curves, along the line between the two charges' minima. A small v is a vacancy. HSE06's levels passed their lab check, missing 55 measured ones, mostly in Si, Ge and GaN, by 0.13 eV on average (10% of the gap), while HISS's and r²SCAN's failed it. HSE06's differences within a host missed by 0.14 eV, nearly their own mean size, its only three in oxides were about 0.4 eV too shallow, and no gate oxide or silicon nitride was checked."], "members": [{"member": "v_Zn", "note": "0 is never the stable charge. Its own record has further notes.", "HSE06": 1.29, "DD-r²SCAN": 1.86, "HISS": 1.83, "r²SCAN": 0.32}, {"member": "Li_Zn", "note": "Its own record has further notes."}]}, {"quantity": "the mean of the two charges' relaxation energies, in eV", "methods_and_checks": ["DFT, in supercells of 120 to 224 sites, with the screened hybrid HSE06, r²SCAN with 1/ε∞ of exact exchange (DD-r²SCAN), the middle-range hybrid HISS and plain r²SCAN. Each has its own band edges and its own curves, along the line between the two charges' minima. A small v is a vacancy. These missed their lab check: 20 in HSE06, mostly in GaN, were too large by 0.17 eV on average (53% of their mean), as an offset and not a factor, though changes within a host were good to 28%."], "members": [{"member": "v_Zn", "note": "0 is never the stable charge. Its own record has further notes. r²SCAN's rests on an extended curve.", "HSE06": 1.41, "DD-r²SCAN": 1.55, "HISS": 1.64, "r²SCAN": 0.99}, {"member": "Li_Zn", "note": "Its own record has further notes. HSE06's, DD-r²SCAN's and HISS's rest on an extended curve."}]}, {"quantity": "the classical barrier to capturing an electron, in eV, where the level is in the gap and the curves give one under 2.5", "methods_and_checks": ["DFT, in supercells of 120 to 224 sites, with the screened hybrid HSE06, r²SCAN with 1/ε∞ of exact exchange (DD-r²SCAN), the middle-range hybrid HISS and plain r²SCAN. Each has its own band edges and its own curves, along the line between the two charges' minima. A small v is a vacancy. These missed their lab check: half of 16 in HSE06 were 0.12 to 2.3 eV where the measured activation energy is under 0.09, so a high one doesn't show that the real capture is slow."], "members": [{"member": "v_Zn", "note": "0 is never the stable charge. Its own record has further notes. r²SCAN's rests on an extended curve.", "HSE06": 0.0, "HISS": 0.04}, {"member": "Li_Zn", "note": "Its own record has further notes. HSE06's, DD-r²SCAN's and HISS's rest on an extended curve."}]}, {"quantity": "the classical barrier to capturing a hole, in eV, where the level is in the gap and the curves give one under 2.5", "methods_and_checks": ["DFT, in supercells of 120 to 224 sites, with the screened hybrid HSE06, r²SCAN with 1/ε∞ of exact exchange (DD-r²SCAN), the middle-range hybrid HISS and plain r²SCAN. Each has its own band edges and its own curves, along the line between the two charges' minima. A small v is a vacancy. These missed their lab check: half of 16 in HSE06 were 0.12 to 2.3 eV where the measured activation energy is under 0.09, so a high one doesn't show that the real capture is slow."], "members": [{"member": "v_Zn", "note": "0 is never the stable charge. Its own record has further notes. HSE06's, DD-r²SCAN's, HISS's and r²SCAN's rest on an extended curve.", "HSE06": 0.0, "r²SCAN": 0.07}, {"member": "Li_Zn", "note": "Its own record has further notes. HSE06's, DD-r²SCAN's and HISS's rest on an extended curve."}]}]}